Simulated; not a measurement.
{"material": "amorphous SiO₂/largely crystalline HfO₂ with an oxide layer of 75% Ac and 25% Mg", "family": "dipole layers between amorphous silica and largely crystalline hafnia", "design": {"dopant": "Mg", "codopant": "Ac", "share": 75}, "added_cations_1e14_per_cm2": {"Ac": 5.44, "Mg": 1.81}, "method": "Learned potentials made this structure. NEP89 quenched the two films, and PET-MAD relaxed them, and then, with every mass set to 25 u, melted the middle of the stack at 5000 K, held it at 3200 K for 4.5 ps, cooled it to 1400 K in 9 ps and then to 100 K, and relaxed it. r²SCAN at 500 eV (PAW, Γ point, dipole correction) then relaxed it for up to 12 steps, towards 0.12 eV/Å. Atoms tagged 0 stayed where the potentials put them, and those tagged 2 moved as one body. The undoped stacks' and crystalline oxides' values were calculated beforehand in the DFT code, with the same PAW files. A threshold shift is the vacuum step of a blank, which is the same stack with a layer of HfO₂, less this stack's.", "check_against_measurements": "This method missed its check: for six elements, differences between mean shifts were 0.32 V off, where 0.25 was allowed and predicting no change gives 0.44. That supports a large change's direction, and not its size. The other quantities are unchecked. No measured shift was compared for Ac.", "limits": "There is no silicon channel, gate metal or fixed charge, and the layer was put at the interface by hand. The potentials have no explicit long-range electrostatics. PET-MAD's energies favour large dipoles more than r²SCAN's do, so it probably exaggerates differences between layers. The slab's free faces can set its gap. The melt's height is fixed by an assumed volume for each oxide, which the added thickness mostly repeats.", "note": "This is one small glass. Its step scatters from glass to glass by 0.6 to 1.2 V, depending on the layer, so only the mean of many is a prediction. A state's shares are as the DFT code divides it among the atoms, and another division would give other shares.", "zero_of_the_shifts": "The blank only adds HfO₂ to HfO₂, which should shift nothing, yet its vacuum step lies 0.26 ± 0.05 V from that of the stack with no layer, for an unknown cause. So the zero of these shifts is unsure by about that much, and those from the blank were mostly more negative than the measured ones.", "threshold_shift_of_all_cells_V": {"mean": -0.437, "standard_error": 0.076, "cells": 127, "mean_from_the_stack_with_no_layer": -0.168}, "r2SCAN": {"vacuum_step_hafnia_less_silica_eV": -1.63, "slab_gap_eV": 3.462, "highest_filled_state_shares": {"Si": 0.01, "O": 0.91, "Hf": 0.0, "Mg": 0.01, "Ac": 0.07}, "lowest_empty_state_shares": {"Si": 0.0, "O": 0.43, "Hf": 0.57, "Mg": 0.0, "Ac": 0.0}, "threshold_shift_V": 0.014, "largest_force_left_eV_per_angstrom": 0.314, "dopants": {"Ac": {"effective_coordination_number": 6.06, "oxygen_bond_angstrom": 2.542, "share_of_its_oxygens_on_Si": 0.41, "share_of_its_oxygens_on_Hf": 0.66}, "Mg": {"effective_coordination_number": 4.2, "oxygen_bond_angstrom": 2.025, "share_of_its_oxygens_on_Si": 0.67, "share_of_its_oxygens_on_Hf": 0.33}}, "Si_O_Si_bridges": 41, "oxygens_on_one_Si": 14, "O_O_bonds": 0}, "structure_from_the_learned_potentials": {"cell_angstrom": [10.5, 10.5, 29.0], "elements": "Si O Si O O O O O O Si O O O O Si Si O Si O Si O O O O Si O Si Si O O Si O O Si Si Si O O O Si O Si O O O Si Si Si Si O O O O O O O O O O O Si Si O O Si O O Si O O O O Hf O O O O O O O O O O O Hf Hf Hf O Hf O O O O O Hf Hf O O Hf O Hf O O O Hf O O O O Hf Hf O O Hf O O O O Hf Hf O O Hf Hf O O Hf O O Hf O O O Hf Hf O O O Hf O Hf O Hf O Mg O Ac Mg O O O O O Ac Ac O O Ac O Ac O Ac O", "tags": "1110101011001010111000011000011000001001101011011110011011100010000111001111212221121112122211122121222212112221222121112112111221111221122122221111111111111111111", "positions_angstrom": [[1.689, 7.557, 13.458], [10.424, 0.959, 9.982], [0.313, 9.898, 14.854], [9.895, 1.526, 5.969], [9.517, 5.162, 15.453], [2.95, 8.216, 5.246], [3.846, 2.567, 15.956], [3.954, 6.67, 8.671], [5.901, 2.375, 12.316], [10.019, 0.992, 11.558], [7.539, 0.433, 5.2], [5.524, 9.154, 5.171], [1.213, 4.4, 11.962], [8.316, 4.594, 7.612], [9.105, 8.905, 10.566], [4.426, 3.384, 8.494], [9.271, 10.345, 14.653], [6.953, 5.329, 8.256], [1.908, 2.588, 10.15], [0.412, 2.685, 6.511], [1.203, 8.597, 7.158], [1.874, 0.763, 8.136], [1.94, 2.366, 6.095], [6.326, 6.761, 7.697], [8.372, 5.979, 11.006], [10.326, 4.081, 5.946], [7.068, 9.426, 5.642], [8.041, 10.284, 8.241], [0.317, 2.795, 8.14], [5.517, 8.263, 9.833], [1.796, 2.836, 11.738], [9.375, 7.399, 7.192], [2.1, 6.208, 6.741], [9.219, 7.242, 5.574], [4.06, 9.236, 5.901], [2.875, 1.327, 6.946], [0.235, 8.851, 16.119], [3.12, 4.274, 8.166], [8.546, 5.795, 5.249], [4.696, 3.229, 11.721], [0.849, 6.699, 14.567], [1.636, 7.568, 5.968], [8.316, 7.629, 11.177], [5.764, 4.244, 8.141], [7.309, 5.617, 9.82], [6.768, 7.044, 14.943], [8.265, 1.59, 6.077], [5.131, 7.758, 8.372], [0.913, 5.752, 10.957], [4.575, 3.144, 10.099], [7.965, 9.855, 9.806], [0.289, 7.352, 5.042], [3.415, 0.221, 5.902], [9.865, 5.556, 10.593], [1.186, 7.004, 11.957], [9.588, 9.929, 7.905], [4.94, 4.725, 12.353], [3.269, 7.21, 13.54], [8.748, 1.801, 11.986], [7.849, 1.303, 7.656], [10.303, 8.498, 7.955], [2.657, 5.803, 8.215], [1.675, 5.877, 9.54], [7.112, 9.356, 7.274], [8.732, 4.411, 6.068], [4.313, 8.902, 7.452], [8.168, 8.371, 5.04], [1.012, 1.737, 9.107], [9.693, 9.86, 11.757], [10.259, 8.264, 9.578], [4.19, 2.051, 7.592], [7.878, 3.098, 5.575], [4.733, 0.876, 16.485], [7.84, 5.33, 12.332], [0.636, 6.099, 20.149], [5.366, 7.423, 15.733], [0.748, 4.214, 23.959], [4.458, 5.947, 20.221], [4.25, 4.215, 23.959], [0.749, 9.464, 23.96], [9.501, 1.805, 21.95], [4.735, 10.468, 20.267], [8.049, 7.49, 15.886], [7.75, 9.463, 23.959], [6.021, 1.518, 19.797], [2.662, 6.395, 19.297], [6.02, 4.613, 19.547], [4.251, 9.463, 23.959], [5.768, 8.538, 20.31], [6.0, 9.78, 22.14], [5.998, 1.807, 21.95], [9.501, 9.78, 22.139], [7.654, 8.413, 20.227], [9.53, 0.765, 18.089], [1.75, 2.417, 16.182], [2.499, 8.313, 23.53], [4.246, 7.023, 23.897], [5.981, 4.748, 17.662], [9.501, 3.064, 23.532], [7.755, 0.582, 20.346], [4.25, 5.648, 22.429], [7.752, 4.214, 23.96], [7.752, 7.022, 23.9], [4.251, 1.773, 23.906], [9.104, 7.028, 19.795], [2.5, 4.532, 22.141], [6.69, 7.89, 13.574], [2.406, 1.626, 18.14], [9.501, 4.528, 22.137], [6.0, 3.063, 23.533], [9.501, 8.312, 23.53], [9.141, 5.649, 18.158], [0.75, 7.022, 23.903], [4.252, 0.401, 22.434], [2.494, 7.059, 21.946], [3.098, 8.319, 19.033], [0.751, 1.773, 23.905], [9.653, 8.226, 18.312], [10.056, 6.858, 16.381], [4.337, 8.15, 17.25], [2.502, 1.811, 21.951], [7.453, 3.045, 19.462], [9.457, 1.674, 19.821], [2.5, 3.065, 23.534], [3.458, 9.874, 16.749], [3.623, 6.318, 17.455], [2.442, 2.586, 19.851], [6.001, 4.531, 22.141], [6.001, 7.056, 21.948], [0.354, 4.629, 18.5], [0.16, 3.205, 17.132], [7.338, 2.613, 14.653], [6.119, 1.109, 17.85], [7.751, 0.398, 22.432], [0.75, 5.65, 22.43], [0.688, 0.607, 20.29], [5.905, 8.584, 18.321], [7.75, 1.772, 23.902], [0.752, 0.4, 22.433], [0.391, 3.172, 19.944], [7.752, 5.647, 22.43], [9.503, 7.056, 21.948], [6.0, 8.313, 23.529], [2.501, 9.784, 22.142], [6.861, 3.989, 13.272], [1.164, 0.687, 15.456], [7.918, 3.766, 16.534], [0.378, 4.86, 14.095], [3.263, 2.724, 12.367], [2.409, 4.343, 18.918], [1.204, 9.123, 13.694], [7.576, 5.729, 20.312], [6.528, 5.408, 14.789], [4.017, 5.126, 15.353], [7.974, 9.761, 17.038], [6.047, 10.474, 15.421], [1.833, 3.909, 14.916], [5.315, 7.081, 11.853], [4.575, 2.992, 19.879], [1.246, 9.859, 18.23], [0.818, 1.681, 12.344], [7.254, 0.619, 13.366], [1.126, 6.279, 17.556]]}, "structure_after_r2SCAN": {"cell_angstrom": [10.5, 10.5, 29.0], "elements": "Si O Si O O O O O O Si O O O O Si Si O Si O Si O O O O Si O Si Si O O Si O O Si Si Si O O O Si O Si O O O Si Si Si Si O O O O O O O O O O O Si Si O O Si O O Si O O O O Hf O O O O O O O O O O O Hf Hf Hf O Hf O O O O O Hf Hf O O Hf O Hf O O O Hf O O O O Hf Hf O O Hf O O O O Hf Hf O O Hf Hf O O Hf O O Hf O O O Hf Hf O O O Hf O Hf O Hf O Mg O Ac Mg O O O O O Ac Ac O O Ac O Ac O Ac O", "tags": "1110101011001010111000011000011000001001101011011110011011100010000111001111212221121112122211122121222212112221222121112112111221111221122122221111111111111111111", "positions_angstrom": [[1.632, 7.38, 13.257], [10.303, 1.029, 9.985], [0.156, 9.548, 14.718], [9.895, 1.526, 5.969], [9.834, 4.687, 15.217], [2.95, 8.216, 5.246], [3.9, 1.717, 15.714], [3.954, 6.67, 8.671], [5.935, 1.981, 12.002], [9.939, 0.989, 11.578], [7.539, 0.433, 5.2], [5.524, 9.154, 5.171], [1.264, 4.232, 11.877], [8.316, 4.594, 7.612], [9.109, 8.82, 10.548], [4.426, 3.384, 8.494], [9.122, 10.028, 14.578], [6.941, 5.335, 8.235], [1.94, 2.455, 10.116], [0.412, 2.685, 6.511], [1.203, 8.597, 7.158], [1.874, 0.763, 8.136], [1.94, 2.366, 6.095], [6.313, 6.752, 7.647], [8.442, 5.823, 10.912], [10.326, 4.081, 5.946], [7.068, 9.426, 5.642], [8.041, 10.284, 8.241], [0.317, 2.795, 8.14], [5.56, 8.261, 9.806], [1.837, 2.657, 11.7], [9.375, 7.399, 7.192], [2.1, 6.208, 6.741], [9.219, 7.242, 5.574], [4.06, 9.236, 5.901], [2.875, 1.327, 6.946], [0.108, 8.449, 15.94], [3.12, 4.274, 8.166], [8.546, 5.795, 5.249], [4.745, 2.968, 11.676], [1.157, 6.424, 14.514], [1.636, 7.568, 5.968], [8.451, 7.476, 11.142], [5.764, 4.244, 8.141], [7.245, 5.624, 9.802], [6.975, 6.419, 14.634], [8.265, 1.59, 6.077], [5.14, 7.758, 8.365], [0.83, 5.554, 10.855], [4.544, 3.139, 10.078], [7.959, 9.769, 9.784], [0.289, 7.352, 5.042], [3.415, 0.221, 5.902], [9.857, 5.352, 10.272], [0.866, 6.746, 11.926], [9.588, 9.929, 7.905], [5.014, 4.375, 12.448], [3.2, 7.337, 12.985], [8.703, 1.794, 12.138], [7.849, 1.303, 7.656], [10.303, 8.498, 7.955], [2.657, 5.803, 8.215], [1.721, 5.85, 9.549], [7.112, 9.356, 7.274], [8.732, 4.411, 6.068], [4.313, 8.902, 7.452], [8.168, 8.371, 5.04], [0.961, 1.696, 9.097], [9.584, 9.859, 11.729], [10.311, 8.275, 9.567], [4.19, 2.051, 7.592], [7.878, 3.098, 5.575], [4.699, 0.026, 16.26], [8.096, 4.954, 12.153], [0.699, 5.35, 19.961], [5.494, 6.581, 15.402], [0.786, 3.436, 23.682], [4.554, 5.113, 19.965], [4.288, 3.436, 23.682], [0.787, 8.685, 23.683], [9.539, 1.026, 21.673], [4.76, 9.712, 20.007], [8.204, 6.933, 15.608], [7.788, 8.684, 23.682], [6.066, 0.744, 19.523], [2.789, 5.642, 19.007], [6.1, 3.808, 19.266], [4.289, 8.684, 23.682], [5.616, 7.748, 19.923], [6.038, 9.002, 21.863], [6.036, 1.028, 21.673], [9.539, 9.001, 21.862], [7.551, 7.597, 19.917], [9.64, 0.125, 17.857], [1.837, 1.883, 16.013], [2.537, 7.534, 23.253], [4.284, 6.244, 23.62], [6.121, 3.9, 17.37], [9.539, 2.285, 23.255], [7.814, -0.191, 20.069], [4.288, 4.869, 22.152], [7.79, 3.435, 23.683], [7.79, 6.243, 23.623], [4.289, 0.994, 23.629], [9.079, 6.346, 19.547], [2.537, 3.753, 21.864], [6.765, 7.327, 13.323], [2.44, 0.903, 17.901], [9.539, 3.749, 21.86], [6.038, 2.284, 23.256], [9.539, 7.533, 23.254], [9.206, 5.023, 17.906], [0.788, 6.243, 23.626], [4.289, -0.378, 22.157], [2.532, 6.28, 21.669], [3.501, 7.51, 18.924], [0.789, 0.994, 23.628], [9.716, 7.59, 18.14], [10.197, 6.367, 16.179], [4.426, 7.309, 16.874], [2.54, 1.032, 21.674], [7.546, 2.244, 19.223], [9.447, 1.028, 19.548], [2.538, 2.286, 23.257], [3.42, 9.011, 16.524], [3.766, 5.5, 17.214], [2.422, 1.848, 19.602], [6.039, 3.752, 21.864], [6.039, 6.277, 21.671], [0.418, 4.035, 18.29], [0.206, 2.637, 16.905], [7.016, 2.089, 14.511], [6.101, 0.273, 17.612], [7.789, -0.381, 22.155], [0.787, 4.871, 22.153], [0.774, -0.046, 20.05], [5.968, 7.816, 17.956], [7.788, 0.993, 23.625], [0.789, -0.378, 22.156], [0.408, 2.508, 19.673], [7.79, 4.868, 22.153], [9.541, 6.277, 21.671], [6.038, 7.534, 23.252], [2.539, 9.005, 21.865], [7.3, 3.365, 12.894], [1.111, 0.265, 15.246], [8.214, 3.142, 16.199], [0.809, 4.565, 13.994], [3.3, 2.456, 12.309], [2.46, 3.6, 18.645], [0.954, 8.846, 13.49], [7.643, 4.915, 20.051], [6.991, 4.786, 14.566], [4.606, 4.058, 15.183], [8.027, 9.116, 16.834], [5.979, 9.7, 15.128], [2.094, 3.427, 14.841], [5.165, 6.77, 11.678], [4.642, 2.222, 19.607], [1.312, 9.122, 18.058], [0.797, 1.578, 12.324], [7.124, 0.117, 13.16], [1.235, 5.792, 17.462]]}, "run_times": ["melt and quench of 2 cells with the learned potential PET-MAD, 64 runs (163 atoms): 2,132 to 4,833 s each on 4 vCPUs (AMD EPYC, Intel Xeon).", "r²SCAN relaxation, 127 runs (163 atoms): 269 to 2,180 s each on 16 vCPUs (AMD EPYC, Intel Xeon).", "HSE06 single point, 4 runs (163 atoms): 701 to 1,604 s each on 16 vCPUs (AMD EPYC, Intel Xeon)."]}